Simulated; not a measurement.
{"formula": "La4SbAs2S", "space_group": "Imma", "property": "Bader charges", "method": {"name": "r²SCAN+rVV10, with Bader's analysis of the density", "program": "our DFT code", "known_error": "In our tests on over 100 crystals, our DFT code's and VASP's mean charges of an element differed by 0.01 e in the median, and by about 0.3 e at most, in perchlorates, where our DFT code's match a calculation with all the electrons."}, "notes": ["Sites are numbered by element in the order of the structure's list, and are given only where an element's atoms differ by 0.05 e or more.", "A Bader charge is not an oxidation state: in a salt it's usually smaller, and in an alloy it also counts how the atoms share the space.", "Our own script averages the atoms' charges, and gives any maximum of the density on a bond between two like atoms of a non-metal or metalloid to those atoms.", "Electrons between the atoms, as in an electride, count as an atom's unless the density has a maximum there.", "The values leave out spin–orbit coupling."], "structure": {"cell": {"a": 8.751, "b": 8.791, "c": 12.388}, "sites": [["La", "8h", 0, 0.0101, 0.7498], ["La", "8i", 0.2488, 0.25, 0.9949], ["Sb", "4c", 0.25, 0.25, 0.25], ["As", "4a", 0, 0, 0], ["As", "4d", 0.25, 0.25, 0.75], ["S", "4b", 0, 0, 0.5]], "relaxed_in": "r²SCAN+rVV10", "starting_structure": "a calculated one from the Alexandria database"}, "values": {"mean_charges_e": {"La": 1.64, "Sb": -1.61, "As": -1.74, "S": -1.46}, "charges_of_unlike_sites_e": {"La1": 1.61, "La2": 1.66}, "mean_basin_volumes_Å3": {"La": 23.4, "Sb": 41.4, "As": 35.6, "S": 32.1}}, "ground_state": {"method": "r²SCAN+rVV10", "program": "our DFT code", "energy_above_hull_meV_per_atom": 34, "magnetic_order": "none"}, "run_times": {"this_property": ["Our DFT code, r²SCAN+rVV10 single point with Bader charges (16 atoms, 192 k-points): 26 s on 16 vCPUs (AMD EPYC)."]}}